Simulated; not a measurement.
{"formula": "BaSrAs6", "space_group": "Cm", "property": "relaxed structure and formation energy", "method": {"name": "r²SCAN+rVV10", "program": "dft", "known_error": "On compounds with a large volume per atom in our tests, it missed measured formation enthalpies by 0.06 eV per atom and volumes by 1.7% on average. Its competing phases and elements may have used any of our builds. Put on one zero, their energies agreed within 0.13 meV per atom in nine of ten, but about one magnetic run in fifty ended in another state."}, "notes": ["A learned potential took the relaxation's first steps, and DFT finished it. No distortion of lower symmetry was looked for, except any that an order of spins or orbitals brings, so the crystal may be unstable against one.", "The hull is built from a list of measured and predicted phases of these elements, in the same method. Most of those were relaxed by a learned potential and then loosely by DFT, which in a few left the potential's cell as it was.", "The states at the Fermi level are averaged over about 0.1 eV.", "A label such as As1 counts that element's sites, in the structure's order.", "The formation energy is relative to bcc Ba, fcc Sr (ferromagnetic in r²SCAN+rVV10, unlike the real metal; the moments lower that metal by about 8 meV per Sr atom) and grey As.", "Our list of phases has no other structure of this formula, so none was compared."], "structure": {"cell": {"a": 9.909, "b": 7.727, "c": 5.959, "beta": 112.95}, "sites": [["Ba", "2a", 0, 0, 0], ["Sr", "2a", 0.3268, 0, 0.6703], ["As", "2a", 0.664, 0, 0.1252], ["As", "2a", 0.6623, 0, 0.5406], ["As", "4b", 0.0244, 0.2366, 0.5279], ["As", "4b", 0.3027, 0.2302, 0.152]], "relaxed_in": "r²SCAN+rVV10", "before_relaxation": {"source": "a calculated one from the Open Quantum Materials Database", "space_group": "Cm", "cell": {"a": 10.043, "b": 7.81, "c": 6.018, "beta": 113.03}, "sites": [["Ba", "2a", 0, 0, 0], ["Sr", "2a", 0.3302, 0, 0.6653], ["As", "2a", 0.6645, 0, 0.1215], ["As", "2a", 0.6653, 0, 0.5425], ["As", "4b", 0.0267, 0.2352, 0.528], ["As", "4b", 0.3041, 0.2287, 0.15]]}}, "values": {"formation_energy_eV_per_atom": -0.763, "energy_above_hull_meV_per_atom": 8, "cohesive_energy_eV_per_atom": 3.58, "band_gap_eV": 0.0, "states_at_fermi_level_per_eV_per_atom": 0.06, "unenhanced_sommerfeld_coefficient_mJ_per_K2_per_mol_of_atoms": 0.14, "density_g_per_cm3": 5.33, "volume_Å3_per_atom": 26.26, "magnetic_order": "none", "dimensions_of_bonding": 3, "is_polar": true, "nearest_neighbours_Å": {"As–As": 2.44, "Sr–As": 3.16, "Ba–As": 3.22}, "neighbours": {"Ba": "9 As at 3.22 to 3.56 Å [1 more As at 3.68 Å]", "Sr": "9 As at 3.16 to 3.49 Å [1 more As at 3.69 Å]", "As1": "3 As (2 at 2.47 and 1 at 2.48 Å) and 1 Sr at 3.38 Å", "As2": "3 As (2 at 2.44 and 1 at 2.48 Å) and 1 Ba at 3.40 Å", "As3": "2 As at 2.44 and 2.46 Å (103° apart), 2 Sr at 3.16 and 3.33 Å and 2 Ba at 3.44 and 3.56 Å", "As4": "2 As at 2.46 and 2.47 Å (104° apart), 2 Ba at 3.22 and 3.30 Å and 2 Sr at 3.46 and 3.49 Å"}, "lowest_mixture_of_other_formulas": [{"formula": "BaAs3", "space_group": "C2/m", "share_of_atoms": 0.5, "formation_energy_eV_per_atom": -0.795, "structure_is_from": "the Materials Project"}, {"formula": "SrAs3", "space_group": "C2/m", "share_of_atoms": 0.5, "formation_energy_eV_per_atom": -0.746, "structure_is_from": "the Materials Project"}], "energy_above_that_mixture_meV_per_atom": 8}, "notes_on_the_results": {"notes": ["Through its 9 As, Ba shares faces with 2 Sr, edges with 2 Ba and 4 Sr, and corners with 4 Ba. Through its 9 As, Sr shares faces with 2 Ba, edges with 4 Ba and 2 Sr, and corners with 4 Sr.", "The relaxed crystal is itself among the listed phases, one from OQMD.", "No moments survive from a start with parallel spins.", "It has no gap, as the valence and conduction bands overlap, by at least 0.22 eV."]}, "run_times": {"relaxation_and_ground_state": ["The learned potential PET-MAD, first guess at the structure, which DFT may not use (8 atoms): 18 s on 4 vCPUs (AMD EPYC).", "r²SCAN+rVV10 single point, 2 runs (8 atoms): 19 s (175 k-points, light settings) and 21 s (48 k-points, spin-polarised) on 4 vCPUs (AMD EPYC).", "r²SCAN+rVV10 single point, 2 runs (8 atoms): 13 s (441 k-points) and 13 s (175 k-points, spin-polarised, light settings) on 16 vCPUs (AMD EPYC).", "r²SCAN+rVV10 relaxation (8 atoms, 175 k-points, 8 steps): 21 s on 16 vCPUs (AMD EPYC).", "r²SCAN+rVV10 single point with band energies, 3 runs (8 atoms, 245 k-points): from 14 s (bands at 41 k-points) to 32 s (bands at 303 k-points) on 16 vCPUs (AMD EPYC), summing to 62 s.", "Together these used 33 vCPU-minutes."]}}